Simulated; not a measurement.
{"formula": "BeO", "space_group": "P6_3mc", "property": "the gap in a hybrid made for molecules, with unscreened exchange at long range", "method": {"name": "a long-range corrected hybrid, starting from the crystal as relaxed in r²SCAN", "program": "dft", "settings": {"hybrid": "CAM-B3LYP"}, "run_in": "CAM-B3LYP", "as_run": ["The DFT code calculated the crystal as relaxed in r²SCAN, with no atom moved, in CAM-B3LYP, which has 19% exact exchange at short range and 65% at long range, with parameters fitted to molecules."], "in_general": "CAM-B3LYP (Yanai et al., 2004) and LC-ωPBE (Vydrov and Scuseria, 2006) lack a crystal's screening. Spin–orbit coupling and zero-point motion are left out. Allowing for those, in our tests CAM-B3LYP's gaps were 1 to 3 eV too wide in semiconductors and main-group oxides, and LC-ωPBE's 4 to 5, reaching 5 and 7 with partly filled d shells. CAM-B3LYP was within about 1 eV in alkali halides and alkaline-earth fluorides. The DFT code gives the levels and the moments. Our own scripts find the band edges, taking levels between the k-mesh's points from a like hybrid of shorter range."}, "notes": ["The DFT code calculated the crystal as relaxed in r²SCAN, with no atom moved, in CAM-B3LYP, which has 19% exact exchange at short range and 65% at long range, with parameters fitted to molecules."], "structure": {"cell": {"a": 2.69, "c": 4.37}, "sites": [["Be", "2b", "1/3", "2/3", 0], ["O", "2b", "1/3", "2/3", 0.3777]], "relaxed_in": "r²SCAN", "starting_structure": "a measured one from the Crystallography Open Database"}, "values": {"band_gap_by_CAM-B3LYP_in_eV": 13.15}, "notes_on_the_results": {"notes": ["Band gap (CAM-B3LYP): 13.15 eV, direct, at Γ. r²SCAN's own gap is 8.55 eV, and direct."]}, "run_times": {"this_calculation": ["CAM-B3LYP single point (4 atoms, 245 k-points): 3 s on 16 vCPUs (Intel Xeon)."]}}